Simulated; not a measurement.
{"property": "XPS core-level shifts at a defect", "host": "β-Si₃N₄", "formula": "Si3N4", "space_group": "P6_3/m", "defect": "Ag on a site of Si", "symbol": "Ag_Si(-3)", "charge": -3, "series": ["Core-level shifts of the host's atoms around a guest on a site of Si in β-Si₃N₄"], "method": "Every value is calculated by DFT, and not measured, in the plane-wave PAW program VASP 6.6.1. The cell has 168 sites, on a lattice from r²SCAN in our DFT code, with one mean-value k-point, a cutoff of 410 eV and the PAW files Ag, N and Si_GW. The start is the lowest state of this charge in an earlier search of many sites, shapes and spins, in r²SCAN and HSE06. Its relaxation is in the meta-GGA r²SCAN, as a closed shell. That state's bonds, charges and core levels are used to choose at most three atoms, within 5.5 Å of the defect. On that structure, r²SCAN, the screened hybrid HSE06 and the GGA PBEsol give each one's binding energy as the difference of two total energies (ΔSCF), without and with a whole core hole. Its electron leaves the cell, the valence electrons relax, and the atoms and the other core electrons are held. The hole has no spin, and there is no spin–orbit coupling. Such an energy holds a constant of the PAW file, so only its shift is given, from a reference in the same supercell. Our own code aligns each cell with the perfect one by its far atoms' core levels, and takes out the potential of a charged defect's images, as Kumagai and Oba's point charges (Phys. Rev. B 89, 195205) in the crystal's calculated static permittivity. Bader charges are from critic2, with the smooth valence density summed in the whole density's basins, so they can differ from all-electron ones. The warm-ups start from neutral atoms' density, which in a charged cell draws a harmless warning from VASP's mixer (BRMIX).", "definitions": "A positive shift is to a higher binding energy. It's that between two peaks of one sample, with one Fermi level, in the limit of few defects. A defect that moves the Fermi level also moves all the peaks together, which isn't counted. A charged defect's own potential is counted, with no screening by free carriers or by a nearby defect of the other sign. The initial-state part is from the Kohn–Sham core level in the ground state, and the screening part is the rest, which is negative where the electrons screen the hole better than at the reference. The final state is the one that an SCF with a closed shell reached, and there are no satellites, widths or intensities. Few atoms lie beside a dilute defect, so a shift doesn't show that its peak could be seen. A small v is a vacancy.", "lab_check": "This method missed its lab check, whose mark was a mean miss of 25%. On 36 shifts of a host's atom with one or two known bonds changed, r²SCAN's mean miss was 0.63 eV, or 56% of the measured shifts' mean size (59% in HSE06 and 52% in PBEsol). Of the 34 that were measured at 0.3 eV or more, it gave 33 the right sign and 1 almost no shift, but it gave the smaller shift of Si–H in silicon the wrong sign. All are lines of O, C, Si, Ge or As, so no metal's line was checked, and none was measured at a lone defect in a bulk crystal. They are of the same bond at a surface, at an interface or in a film, where its strain, screening and charge differ. Our shift was too large in 13 of the 14 where our defect was charged (mostly O–H), and too small in 15 of the 22 where it was neutral. On 6 shifts between two forms of a guest, mostly in heavily doped or implanted samples, r²SCAN's mean miss was 2.55 eV (89%), with every sign right. Most of that miss is from two shifts in SiO₂ between forms of opposite charge, which it made about 2.5 times too large.", "known_error": "In our tests in r²SCAN, a cell about twice as large moved 35 shifts at 16 charged defects by a mean 0.02 eV (1.5% of their mean size) and at most 0.08, and 12 shifts at 6 neutral ones by a mean 0.04 eV (6%) and at most 0.15, at a deep defect in silicon. A cutoff of 600 eV with harder PAW files for the light elements moved 20 shifts by a mean 0.01 eV (0.7%). Like atoms' core levels in the perfect cells differ by up to 0.04 eV, and mostly by under 0.01, so a shift of under 0.1 eV means little. Searching 47 defects again, with three times the random moves, found a state that was over 0.1 eV lower at 5 of their 154 stable charges (3%), all in oxides.", "notes": ["Ag's own line isn't given, as this defect is the reference for Ag's other forms in this crystal.", "In our tests on a few gas molecules, the frozen core of this PAW file for Si made Si 2p shifts about 10% larger than all-electron ΔSCF's in PySCF with bonds to F or Cl, and about 20% with bonds to O."], "lines": [{"line": "N 1s", "atom": "N5", "which": "the N whose bonds the defect changes most, or one of several such, which is on or near a site of its own, 2.2 Å from the nearest part of the defect", "neighbours_in_r²SCAN": "2 Si at 1.62 Å and 1 Ag at 2.24 Å", "Bader_charge_in_r²SCAN_e": -2.19, "against": "the line of N on the same kind of site in the perfect crystal", "shift_eV": {"r²SCAN": -3.58, "HSE06": -3.63, "PBEsol": -3.41}, "shift_from_the_mean_line_of_all_its_sites_eV": {"r²SCAN": -3.88, "HSE06": -3.93, "PBEsol": -3.69}, "agreement_between_methods": "The three methods agree on the sign. They span 0.22 eV, or 6% of their mean size.", "parts_in_r²SCAN_eV": {"initial_state": -3.37, "screening": -0.21}, "alignment_and_images_included_in_r²SCAN_eV": -1.21, "reference_sites_in_r²SCAN": [{"share": 0.75, "neighbours": "3 Si at 1.73 to 1.74 Å", "Bader_charge_e": -2.31, "shift_from_the_mean_eV": 0.1}, {"is_this_atom's": true, "share": 0.25, "neighbours": "3 Si at 1.73 Å", "Bader_charge_e": -2.31, "shift_from_the_mean_eV": -0.3}]}, {"line": "Si 2p", "atom": "Si9", "which": "of the Si at and around the defect, the one with the largest initial-state shift, which is on or near a site of its own, 3.0 Å from the nearest part of the defect", "neighbours_in_r²SCAN": "4 N at 1.62 to 1.77 Å", "Bader_charge_in_r²SCAN_e": 3.08, "against": "the line of Si in the perfect crystal", "shift_eV": {"r²SCAN": -2.15, "HSE06": -2.14, "PBEsol": -2.08}, "agreement_between_methods": "The three methods agree on the sign. They span 0.07 eV, or 3% of their mean size.", "parts_in_r²SCAN_eV": {"initial_state": -2.1, "screening": -0.05}, "alignment_and_images_included_in_r²SCAN_eV": -1.19, "reference_sites_in_r²SCAN": [{"neighbours": "4 N at 1.73 to 1.74 Å", "Bader_charge_e": 3.08}]}], "structure_in_r²SCAN": {"shape": "One Ag lies on a 4-fold site of Si, with 4 N at 2.08 to 2.24 Å.", "largest_force_eV_per_Å": 0.03, "triplet_above_the_closed_shell_at_this_structure_and_k_point_eV": 3.98, "nearest_and_most_shifted_atoms": {"columns": "atom, x, y and z (Å from the defect's middle), Bader charge (e), and initial-state shift (eV; N 1s and Si 2p) from its own site in the perfect crystal, or for one of the defect's own atoms from its reference", "rows": ["Ag1 0.000 0.000 0.000 +0.48 –", "N2 -2.028 0.470 -0.009 -2.17 -3.21", "N3 1.009 0.224 1.830 -2.17 -3.27", "N4 1.001 0.231 -1.834 -2.17 -3.28", "N5 -0.355 -2.210 -0.002 -2.19 -3.37", "Si6 2.185 1.294 1.492 +3.08 -2.00", "Si7 -0.087 -0.222 2.937 +3.08 -2.09", "Si8 2.185 1.295 -1.509 +3.08 -2.01", "Si9 -0.088 -0.216 -2.947 +3.08 -2.10", "N10 2.144 2.234 -0.008 -2.32 -1.36", "Si11 -2.582 0.915 1.449 +3.09 -2.04", "Si12 -2.585 0.915 -1.467 +3.09 -2.04", "Si13 1.057 -3.005 -0.003 +3.08 -2.06", "N14 2.498 -1.997 -0.008 -2.32 -1.48", "Si15 -1.908 -2.661 -0.006 +3.08 -2.07", "N16 -1.706 0.469 2.913 -2.32 -1.37"]}, "primitive_cell_Å": ["0.0000 0.0000 -2.9061", "3.8027 -6.5865 0.0000", "-7.6055 0.0000 0.0000"], "supercell_matrix": [[0, 2, 1], [0, 1, -1], [-4, -1, 0]], "nearest_image_Å": 13.2}, "run_times": ["r²SCAN relaxation in VASP, with core levels and a triplet's single point (168 atoms): 1,208 s on 16 vCPUs (Intel Xeon).", "r²SCAN relaxation of the perfect cell in VASP, with core levels and Bader charges (168 atoms): 447 s on 16 vCPUs (AMD EPYC).", "r²SCAN single point in VASP, and its Bader charges in critic2, 2 runs (168 atoms): 255 to 265 s each on 16 vCPUs (AMD EPYC, Intel Xeon).", "r²SCAN single points without a core hole and with each, in VASP, from a semilocal warm-up, 3 runs (168 atoms): 382 to 740 s each on 16 vCPUs (AMD EPYC, Intel Xeon).", "HSE06 single point without a core hole, in VASP, from a semilocal warm-up, 2 runs (168 atoms): 684 to 957 s each on 16 vCPUs (AMD EPYC, Intel Xeon).", "HSE06 single point with a core hole, in VASP, from a semilocal warm-up, 5 runs (168 atoms): 758 to 1,152 s each on 16 vCPUs (AMD EPYC, Intel Xeon).", "PBEsol single points without a core hole and with each, in VASP, from a semilocal warm-up, 3 runs (168 atoms): 148 to 309 s each on 16 vCPUs (Intel Xeon).", "PBEsol single point without a core hole, in VASP, from a semilocal warm-up (168 atoms): 168 s on 16 vCPUs (AMD EPYC)."]}